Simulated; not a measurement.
{"formula": "Ti4NbCo3", "space_group": "Pmmm", "property": "relaxed structure and formation energy", "method": {"name": "r²SCAN", "program": "dft", "known_error": "On magnetic metals in our tests, it missed measured formation enthalpies by 0.08 eV per atom and volumes by 2% on average. Its competing phases and elements may have used any of our builds. Put on one zero, their energies agreed within 0.13 meV per atom in nine of ten, but about one magnetic run in fifty ended in another state."}, "notes": ["A learned potential took the relaxation's first steps, and DFT finished it. No distortion of lower symmetry was looked for, except any that an order of spins or orbitals brings, so the crystal may be unstable against one.", "The hull is built from a list of measured and predicted phases of these elements, in the same method. Most of those were relaxed by a learned potential and then loosely by DFT, which in a few left the potential's cell as it was.", "In our tests the cohesive energies of 22 transition metals missed by 0.4 eV per atom on average, and a compound carries its elements' errors in proportion.", "The states at the Fermi level are averaged over about 0.1 eV.", "A label such as Ti1 counts that element's sites, in the structure's order.", "The formation energy is relative to ω-Ti (lower in r²SCAN than its usual form), bcc Nb and ferromagnetic fcc Co (lower in r²SCAN than its usual form).", "Our list of phases has no other structure of this formula, so none was compared.", "r²SCAN puts the magnetic metals Cr, Fe and Co too low in energy beside many of their compounds, so one that has been made can seem unstable, most of all where that element is among its competing phases. In our tests, the formation energies of CoSb, Co₂P, Zr₂Co, HfCo₂, FeGe, FeSi and Cr₃Si lay about 0.1 to 0.2 eV per atom above measured ones, but those of Pt's alloys with Cr or Fe (CrPt₃, FePt, FePt₃ and Fe₃Pt) lay about as far below.", "r²SCAN can give a metal moments that are too large, or that the real one lacks, and can choose the wrong order."], "structure": {"cell": {"a": 3.022, "b": 4.308, "c": 8.757}, "sites": [["Ti", "1a", 0, 0, 0], ["Ti", "1c", 0, 0, 0.5], ["Ti", "2r", 0, 0.5, 0.2643], ["Nb", "1f", 0.5, 0.5, 0], ["Co", "1h", 0.5, 0.5, 0.5], ["Co", "2s", 0.5, 0, 0.2615]], "relaxed_in": "r²SCAN", "before_relaxation": {"source": "a calculated one from the Alexandria database", "space_group": "Pmmm", "cell": {"a": 3.084, "b": 4.259, "c": 8.609}, "sites": [["Ti", "1a", 0, 0, 0], ["Ti", "1c", 0, 0, 0.5], ["Ti", "2r", 0, 0.5, 0.2652], ["Nb", "1f", 0.5, 0.5, 0], ["Co", "1h", 0.5, 0.5, 0.5], ["Co", "2s", 0.5, 0, 0.2672]]}}, "values": {"formation_energy_eV_per_atom": -0.222, "energy_above_hull_meV_per_atom": 84, "cohesive_energy_eV_per_atom": 5.14, "band_gap_eV": 0.0, "states_at_fermi_level_per_eV_per_atom": 0.76, "unenhanced_sommerfeld_coefficient_mJ_per_K2_per_mol_of_atoms": 1.8, "density_g_per_cm3": 6.72, "volume_Å3_per_atom": 14.25, "magnetic_order": "ferromagnetic", "kind_of_order_is_decided_in_this_method": true, "net_moment_μB_per_formula_unit": 1.53, "dimensions_of_bonding": 3, "is_polar": false, "nearest_neighbours_Å": {"Ti–Co": 2.56, "Ti–Nb": 2.63}, "neighbours": {"Ti1": "4 Nb at 2.63 Å, 4 Co at 2.74 Å and 6 Ti (2 at 3.02 and 4 at 3.16 Å)", "Ti2": "8 Co (4 at 2.58 and 4 at 2.63 Å) and 6 Ti (4 at 2.98 and 2 at 3.02 Å)", "Ti3": "6 Co (2 at 2.56 and 4 at 2.63 Å), 2 Nb at 2.76 Å and 6 Ti (2 at 2.98, 2 at 3.02 and 2 at 3.16 Å)", "Nb": "8 Ti (4 at 2.63 and 4 at 2.76 Å), 2 Nb at 3.02 Å and 4 Co at 3.14 Å", "Co1": "8 Ti (4 at 2.56 and 4 at 2.63 Å) and 6 Co (4 at 3.00 and 2 at 3.02 Å)", "Co2": "8 Ti (2 at 2.58, 4 at 2.63 and 2 at 2.74 Å), 4 Co (2 at 3.00 and 2 at 3.02 Å) and 2 Nb at 3.14 Å"}, "lowest_mixture_of_other_formulas": [{"formula": "TiCo", "space_group": "Pm-3m", "share_of_atoms": 0.75, "formation_energy_eV_per_atom": -0.408, "structure_is_from": "the Materials Project"}, {"formula": "Nb", "share_of_atoms": 0.125}, {"formula": "Ti", "share_of_atoms": 0.125}], "energy_above_that_mixture_meV_per_atom": 84}, "run_times": {"relaxation_and_ground_state": ["The learned potential PET-OMat, first guess at the structure, which DFT may not use (8 atoms): 12 s on 4 vCPUs (AMD EPYC).", "r²SCAN single point, 2 runs (8 atoms, spin-polarised): 22 s (80 k-points) and 75 s (420 k-points, light settings) on 4 vCPUs (AMD EPYC).", "r²SCAN relaxation, 4 runs (spin-polarised): from 12 s (8 atoms, 324 k-points, 5 steps) to 55 s (16 atoms, 396 k-points, 4 steps) on 16 vCPUs (AMD EPYC), summing to 2.4 min.", "r²SCAN single point, 7 runs (8 atoms, light settings): from 13 s (420 k-points) to 28 s (480 k-points, spin-polarised) on 4 vCPUs, summing to 2.5 min.", "r²SCAN single point, 16 runs (spin-polarised): from 12 s (8 atoms, 792 k-points) to 40 s (16 atoms, 396 k-points) on 16 vCPUs (AMD EPYC), summing to 5.4 min.", "r²SCAN single point with band energies (8 atoms, 792 k-points, bands at 336 k-points, spin-polarised): 22 s on 16 vCPUs (AMD EPYC).", "Together these used 2.5 vCPU-hours."]}}